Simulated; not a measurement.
{"formula": "La3Co4Ga4", "space_group": "I-43m", "property": "electric field gradients and quadrupole couplings", "method": {"name": "r²SCAN", "program": "dft", "known_error": "In our tests on 74 crystals, none a known magnet or with a U, 83 quadrupole couplings lay typically 10% from the measured ones, but small ones can be far off, and in four salts with nearly degenerate d orbitals Fe's Mössbauer splittings were mostly 1.6 to 3 times too large."}, "notes": ["The gradients are for atoms at rest. Vzz is the tensor's principal value of largest size. A coupling is the size of eQVzz/h, for the isotope's tabulated quadrupole moment Q (Stone, IAEA, INDC(NDS)-0833, 2021).", "The remaining notes are on the crystal's structure and ground state.", "r²SCAN puts the magnetic metals Cr, Fe and Co too low in energy beside many of their compounds, so one that has been made can seem unstable, most of all where that element is among its competing phases.", "r²SCAN can give a metal moments that are too large, or that the real one lacks, and can choose the wrong order."], "caution": "Some of these results are doubtful; see the notes after them.", "values": {"sites": {"La": {"Vzz_1e21_V_per_m2": -21.5, "asymmetry": 0.07, "isotope": "139La", "quadrupole_coupling_size_MHz": 107, "highest_NQR_line_MHz": 23.0}, "Co": {"Vzz_1e21_V_per_m2": -2.12, "asymmetry": 0.46, "isotope": "59Co", "quadrupole_coupling_size_MHz": 21.5, "highest_NQR_line_MHz": 4.51}, "Ga": {"Vzz_1e21_V_per_m2": -8.71, "asymmetry": 0.05, "Vzz_axis": "towards a neighbouring Co", "isotope": "69Ga", "quadrupole_coupling_size_MHz": 36.0, "highest_NQR_line_MHz": 18.0}}}, "structure": {"cell": {"a": 7.493}, "sites": [["La", "6b", 0, 0.5, 0.5], ["Co", "8c", 0.118, 0.118, 0.118], ["Ga", "8c", 0.3015, 0.3015, 0.3015]], "relaxed_in": "r²SCAN", "starting_structure": "a calculated one from the Alexandria database"}, "ground_state": {"method": "r²SCAN", "program": "dft", "energy_above_hull_meV_per_atom": 81, "magnetic_order": "antiferromagnetic"}, "notes_on_the_results": {"notes": ["Among the atoms of Ga, Vzz lies along 4 different directions.", "By Löwdin's projections, Ga's p orbital along the axis of Vzz holds 0.92 electrons, and the two across it 0.76 each on average. These counts move charge from anions to cations, so they compare only between sites with like neighbours, and to about 0.03 electron. In our tests an imbalance of under 0.2 electron followed the gradient poorly.", "At La and Co, a coarser mesh of k-points may change the gradient by up to a quarter, or by 0.04 × 10²¹ V/m² where it is small.", "The gradients are those of the magnetic state, whose order, uneven filling of the orbitals or slight distortion can give a site a gradient or an asymmetry that the structure's symmetry forbids. Where it makes a site's atoms differ, the largest is given. Vzz runs from −8.71 to −7.91 at Ga, from −21.5 to −19.7 at La and from −2.12 to +1.98 at Co. An NQR line leaves out the hyperfine field of that order, which would split it.", "The remaining notes are on the crystal's structure and ground state.", "In its magnetic order, a distortion strains the crystal by up to 1.5% and shifts atoms by up to 0.06 Å, which is averaged out in the structure that is given."]}, "run_times": {"this_property": ["r²SCAN single point with electric field gradients, 2 runs (22 atoms, spin-polarised): 2.3 min (240 k-points) and 3.6 min (500 k-points) on 16 vCPUs (AMD EPYC).", "r²SCAN single point (22 atoms, 256 k-points, spin-polarised): 2.5 min on 16 vCPUs (AMD EPYC).", "Together these used 2.2 vCPU-hours."]}}